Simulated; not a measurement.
{"film": "amorphous ZrO₂", "guest": "Ba", "method": "Plane-wave PAW DFT in our DFT code, at Γ, in fixed periodic cells with one added atom of the guest. Many starts were proposed by a learned potential, and r²SCAN found every structure here, with a cutoff of 330 eV, coarse grids and a held total spin. Energies are single points at those structures, with a free spin and the program's search for lower electronic states, in r²SCAN, r²SCAN+rVV10 and PBEsol at 570 eV, and in HSE06 and DD-PBE0 at 510 eV. (The cutoffs are smooth, and the program's warnings quote their upper ends, 10% higher.) Another method may prefer another site, spin or path than r²SCAN's. DD-PBE0 is PBE0 with 1/ε∞ of exact exchange, here 0.22. A full shell with a wide gap was tested for a magnetic state only in r²SCAN. There is no spin–orbit coupling, and no thermal or zero-point term. A cell's highest filled and lowest empty Kohn–Sham levels are given where they lie at the guest, shifted for its images, which can put them outside the gap.", "cells": "The film is modelled by 6 periodic cells, with no surface, which were chosen from 12 for a low energy and a wide gap. First the learned potential PET-MAD-S 1.6 quenched them from the melt at a median rate of about 70 K/ps, with springs to keep hot anions from pairing. r²SCAN, in an earlier build of our DFT code, then aged each by keeping whichever of over 100 local disturbances lowered it, and r²SCAN+rVV10 relaxed it to zero stress. This record uses 3 of them.", "check_against_measurements": "We found no measured energy of solution or charge level to check these against. Ten ions' bonds in silica, two silicate glasses and As₂Se₃ were a mean of 3.7% from those in X-ray absorption, and mostly too long, which missed our mark of 3%. The measured ions have compensating charges nearby, which these lack, and six are in a glass of another composition.", "known_errors": "Cells scatter by a median 0.14 eV, and in 10 trials another seed's first search moved the stablest energy by a mean of 0.15 eV (each about 6% of a typical one), and at worst by 0.65 eV. In cells four times as large, 9 energies at charge +1 moved by a mean of 0.02 eV (about 1%), 16 at +2 by 0.10 eV (2%), and 10 at higher charges by 0.25 eV (5%), and at worst by 0.53 eV. About a tenth of charged sites have a potential that is centred away from the guest, and can be further off. VASP's r²SCAN, at the same structures, differed from 21 energies of solution by a mean of 0.04 eV (1.5%). A search twice as hard found a site over 0.1 eV lower for 16 of 81 charges, and ended that much higher for 3. Real films have rarer and deeper sites, and other defects, than a few small cells do, and their density may differ.", "film_alone": {"atoms_in_a_cell": {"O": 72, "Zr": 36}, "density_g_per_cm3": 5.51, "r²SCAN_permittivity_at_Γ_as_a_median_of_three_cells": {"static": 21.48, "optical": 4.61}, "gap_at_Γ_eV": {"r²SCAN": 4.1, "r²SCAN+rVV10": 4.09, "PBEsol": 3.59, "HSE06": 5.17, "DD-PBE0": 5.66}}, "definitions": "An energy of solution is that of moving one atom from its own crystal (bcc Ba, relaxed in each semilocal method on a dense mesh), or from the vacuum, to the lowest site found in a cell. Any electrons go to or from the middle of that method's gap. A real contact sets another Fermi level, and each eV higher adds the charge × 1 eV, so a negative energy needn't mean that the metal dissolves. A charge is the whole cell's, and needn't be the guest's oxidation state. Its images are corrected by Kumagai and Oba's scheme. Charges from 0 to +2 were tried. A learned potential relaxed over 100 starts in a cell, in its voids and its bonds, and at each charge r²SCAN relaxed the lowest few and some others. In cell 1 r²SCAN also started from low sites found there for Ca and Sr. In cell 3 r²SCAN also started from low sites found there for Ca. The guest replaces no atom, so a slow reaction with the film could end lower. A charge has values only if r²SCAN leaves no loose electron, hole or spin in the film in at least half of the cells, though the film's own bonds may take up or give a pair of electrons. A level under 0 or over the gap lies in a band. Two of the film's atoms count as bonded up to 0.33 Å over their covalent radii's sum, unless both are Si, Ge, B or P and they share two or more N, O or C neighbours. A bond is listed as broken or made only if their distance also changes by over 0.5 Å, and a metal's contacts with metals, Si or Ge aren't listed.", "stablest_charge_at_mid-gap": {"r²SCAN": "+2", "r²SCAN+rVV10": "+2", "PBEsol": "+2", "HSE06": "+2", "DD-PBE0": "+2"}, "its_mean_energy_of_solution_eV": {"from_its_crystal": {"r²SCAN": -3.39, "r²SCAN+rVV10": -3.8, "PBEsol": -3.5}, "from_the_free_atom": {"r²SCAN": -5.4, "r²SCAN+rVV10": -6.0, "PBEsol": -5.62, "HSE06": -5.3, "DD-PBE0": -5.24}}, "references'_moments_μB": {"an_atom_of_its_crystal": {"r²SCAN": 0.0, "r²SCAN+rVV10": 0.1, "PBEsol": 0.0}}, "methods_agree_on": {"the_sign_from_its_crystal": true, "the_sign_from_the_free_atom": true}, "by_charge": {"+2": {"mean_from_its_crystal_eV": {"r²SCAN": -3.39, "r²SCAN+rVV10": -3.8, "PBEsol": -3.5}, "mean_from_the_free_atom_eV": {"r²SCAN": -5.4, "r²SCAN+rVV10": -6.0, "PBEsol": -5.62, "HSE06": -5.3, "DD-PBE0": -5.24}, "r²SCAN_lowest_sites": {"cell 1": {"from_its_crystal_eV": -2.46, "charge_correction_in_that_eV": 0.35, "film's_bonds_changed": {"broken": {"Zr–O": 8}, "made": {"Zr–O": 7}}, "neighbours_Å": "O 2.44, O 2.50, O 2.52, O 2.55, O 2.59, O 2.68, O 2.73, O 3.02, O 3.06", "guest's_Bader_charge_e": 1.53, "cell's_moment_μB": 0, "atoms_within_3.6_Å_of_the_guest_xyz": "O 1.20 -1.57 1.43; O 1.47 1.22 1.61; O -0.71 -0.19 -2.41; O -1.37 1.93 -0.94; O -1.97 -1.69 0.08; O -1.96 0.64 1.72; O 1.75 1.60 -1.35; O 2.50 -1.12 -1.28; O 0.17 -2.67 -1.48; Zr 1.21 0.56 -3.02; Zr -0.52 -3.31 0.42; Zr 1.53 -0.26 3.04; Zr 0.34 3.21 -1.22; Zr -2.50 2.46 0.71; Zr -2.71 0.56 -2.28"}, "cell 2": {"from_its_crystal_eV": -4.11, "charge_correction_in_that_eV": 0.48, "film's_bonds_changed": "none", "neighbours_Å": "O 2.50, O 2.54, O 2.54, O 2.61, O 2.66, O 2.69, O 3.15", "guest's_Bader_charge_e": 1.54, "cell's_moment_μB": 0, "atoms_within_3.6_Å_of_the_guest_xyz": "O -1.62 -1.46 -1.22; O 0.79 -0.66 2.32; O -0.75 2.23 0.96; O 2.57 -0.45 -0.05; O 0.83 -0.54 -2.47; O 1.29 2.03 -1.21; O -2.96 -0.13 1.06; Zr -1.35 -0.77 -3.04; O 1.12 -2.92 -1.39; O -0.74 -3.24 0.84; Zr 2.75 -0.35 2.06; Zr -2.34 1.64 2.07; Zr 0.03 3.50 -0.50; O 2.66 1.83 1.44; Zr -2.66 -2.34 0.36; Zr 2.63 -1.58 -1.83"}, "cell 3": {"from_its_crystal_eV": -3.59, "charge_correction_in_that_eV": 0.57, "film's_bonds_changed": {"broken": {"Zr–O": 31}, "made": {"Zr–O": 33}}, "neighbours_Å": "O 2.57, O 2.67, O 2.71, O 2.78, O 2.84, O 2.98", "guest's_Bader_charge_e": 1.66, "cell's_moment_μB": 0, "atoms_within_3.6_Å_of_the_guest_xyz": "O -1.47 -0.02 -2.11; O 1.08 -2.32 0.76; O 2.58 0.84 -0.08; O -0.83 1.08 2.43; O -2.39 -1.53 0.09; O -2.77 1.07 0.14; O -0.75 3.18 -1.34"}}}}, "charges_with_no_value": {"0": "In r²SCAN an electron lies in the film, away from the guest, in most or all of the cells.", "+1": "In r²SCAN an electron lies in the film, away from the guest, in most or all of the cells."}, "run_times": ["the guest's starting places, by geometry alone, 3 runs: 5 to 6 s each on 4 vCPUs (AMD EPYC 9755).", "relaxations with a learned potential, and not DFT, 18 runs (109 atoms): 3 to 23 s each on one shared H100.", "relaxations at each charge, in r²SCAN at the searches' cutoff, in our DFT code, 3 runs (109 atoms): 29 to 31 s each on one H100.", "relaxations at each charge, in r²SCAN at the searches' cutoff, in our DFT code, 4 runs (109 atoms): 2 to 78 s each on 4 vCPUs (AMD EPYC, AMD EPYC 9755).", "relaxations of the film with the guest taken out, in r²SCAN at the searches' cutoff, in our DFT code, 4 runs (108 atoms): 65 to 226 s each on 4 vCPUs (AMD EPYC 9755).", "single points in r²SCAN, with the search for lower states, in our DFT code, 3 runs (108 atoms): 108 to 188 s each on 8 vCPUs (AMD EPYC 9755).", "single points in r²SCAN, then r²SCAN+rVV10, then PBEsol, with the search for lower states, in our DFT code, 6 runs (108 to 109 atoms): 92 to 198 s each on 8 vCPUs (AMD EPYC, AMD EPYC 9755).", "single points in HSE06, then DD-PBE0, with the search for lower states, in our DFT code, 3 runs (108 atoms): 14 to 18 s each on one H200.", "single points in HSE06, then DD-PBE0, with the search for lower states, in our DFT code, 3 runs (109 atoms): 15 to 22 s each on one H100.", "the free atom in r²SCAN, in our DFT code (1 atoms): 441 s on 8 vCPUs (AMD EPYC).", "the free atom in r²SCAN+rVV10, in our DFT code (1 atoms): 303 s on 8 vCPUs (AMD EPYC).", "the free atom in PBEsol, in our DFT code (1 atoms): 15 s on 8 vCPUs (AMD EPYC).", "the free atom in HSE06, in our DFT code (1 atoms): 33 s on 8 vCPUs (AMD EPYC).", "the free atom in DD-PBE0, in our DFT code (1 atoms): 49 s on 8 vCPUs (AMD EPYC 9755).", "the guest's own crystal, relaxed in r²SCAN, in our DFT code (1 atoms): 53 s on 8 vCPUs (AMD EPYC).", "the guest's own crystal, relaxed in r²SCAN+rVV10, in our DFT code (1 atoms): 241 s on 8 vCPUs (AMD EPYC).", "the guest's own crystal, relaxed in PBEsol, in our DFT code (1 atoms): 17 s on 8 vCPUs (AMD EPYC)."]}